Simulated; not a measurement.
{"subject": "Si₃Ge with Ti on 6.25% of the Ge sites (7.5×10²⁰ cm⁻³)", "series": ["Dopants on 6.25% of the Ge sites of Si₃Ge (7.5×10²⁰ cm⁻³)", "Ti on Ge in Si₃Ge"], "host": {"name": "Si₃Ge", "space_group": "P-4m2", "conventional_vectors_ang": {"a": [0.0, -3.886, 0.0], "b": [3.886, 0.0, 0.0], "c": [0.0, 0.0, 5.493]}, "about": "Its lattice was relaxed beforehand in our DFT code, with r²SCAN. It's an ordered model of an alloy whose real crystals are usually disordered.", "conduction_edge_at": "M", "valence_edge_at": "Γ"}, "cell": {"about": "One neutral dopant in a periodic cell with the undoped lattice, so the dopants form an ordered array, all of them substitutional, with no pairs, clusters or compensating defects. It doesn't show whether so much can be dissolved, or how much of it would be active in a real sample. In particular, one neutral dopant can't form a negative DX centre by taking another's electron.", "formula": "Ge15Si48Ti", "nearest_dopants_apart_ang": 11.0, "vectors_ang": [[0.0, 0.0, -10.985], [7.771, 7.771, 5.493], [7.771, -7.771, -5.493]]}, "structure": {"method": "r²SCAN in VASP 6.6.1 (our patched build), on a k-mesh of 3×3×3, through Γ, with our own optimiser. PBEsol first relaxed 6 starts with no symmetry in a cell of 64 atoms: the dopant on its site, with its neighbours moved out or in, with a bond broken in either of two ways, and shaken. r²SCAN then relaxed the lowest few there, each with the symmetry that it nearly had, and the best once more with no symmetry and a bond stretched. A form with less symmetry is taken only if it's lower by about 0.03 eV. In r²SCAN, a dopant whose valence differs from the replaced atom's began with a moment, and unless one is given lost it, or was lower without it. A hybrid's own relaxation, which wasn't run, might trap a carrier that this leaves free.", "site": "Ge site, beside 4 Si", "point_group": "-42m", "keeps_the_site's_symmetry": true, "dopant's_move_ang": 0.0, "bonds_ang": ["Si 2.502", "Si 2.502", "Si 2.502", "Si 2.502"], "the_replaced_atom's_bonds_ang": ["Si 2.396", "Si 2.396", "Si 2.396", "Si 2.396"], "atoms_near_the_dopant_ang": ["Ti 0.000 0.000 0.000", "Si 0.000 2.016 1.482", "Si 2.016 0.000 -1.482", "Si -2.016 0.000 -1.482", "Si 0.000 -2.016 1.482", "Ge 3.897 0.000 0.006", "Ge -3.897 0.000 0.006", "Ge 0.000 3.897 -0.006", "Ge 0.000 -3.897 -0.006", "Si 1.958 1.955 2.779", "Si -1.958 1.955 2.779", "Si -1.955 -1.958 -2.779", "Si 1.955 -1.958 -2.779", "Si 1.955 1.958 -2.779", "Si -1.955 1.958 -2.778", "Si -1.958 -1.955 2.778", "Si 1.958 -1.955 2.778"]}, "lattice_strain": {"method": "r²SCAN in VASP 6.6.1 (our patched build): the doped cell's stress, less the undoped cell's and corrected for the plane waves' cutoff and the forces left on its atoms, over the host's stiffness. This is the strain that would free the cell, to first order, averaged over the dopant's orientations. It includes the free carriers' own effect. The bands below are at the undoped lattice, and the gap's further change is the undoped host's under this strain, in r²SCAN.", "known_error": "Against measured lattices, for 17 dopants in Si, Ge, diamond, GaAs, GaSb and two oxides, the median error in the strain over the dopants' density was 0.25 Å³, or 9%, with every sign right, which passed our check. In those oxides, Nb's in SrTiO₃ was 1% too large, and Sn's in In₂O₃ 37% too small. It has no layered host.", "mean_linear_strain_percent": 0.197, "by_axis_percent": {"across c": 0.118, "along c": 0.356}, "linear_strain_over_the_dopants'_density_ang3": 2.62, "gap's_further_change_eV": -0.001}, "bands": {"method": "Each method is a self-consistent run in VASP 6.6.1 (our patched build) on the structure above, with a Gaussian smearing of 0.08 eV and no spin–orbit coupling. Our own script unfolds its orbitals by projecting them on the host's Bloch states. A doped cell's band edge is where most of the weight of the host's edge state has gone, so the dopant's own states may lie in the gap beyond it. Where the dopant splits degenerate states, an edge or valley is the mean of those that fold onto one k-point of the cell. Changes are from the same cell with no dopant, and an edge's own shift is against the mean potential at the cores of the host's atoms beyond the dopant's neighbours. A share on an atom is that of the weight within all the atoms' spheres. Carriers count as free where over half of their orbital (or 35%, if that gives a whole number of them) lies on the host's few states nearest the edge, or nearly all on its nearest dozen, and the edge itself holds some. Two filled orbitals that share one such state evenly count as one. The plane waves reach 330 eV, with the PAW files Ge_GW, Si_GW and Ti_sv. The array folds host states near the conduction edge onto each other, and the dopant's self-consistent potential mixes them. The scattering potential is the root-mean-square matrix element between those that first become nearly level, about 0.21 eV from the edge and 0.57 Å⁻¹ apart, times the cell's volume. Where a second band is nearly level at the same wavevector, the mean includes the element with it too, which may be zero by symmetry. In the Born approximation the rate of scattering between them goes as its square. It isn't a mobility, and says nothing of scattering between other states. It's left out where the dopant mixes them strongly with further levels. Levels are from the doped cell's valence edge, and their ranges are over the k-points that were run. The dopant's own are the states with over a quarter of their weight on it, within the energies that were looked at. For these levels, an edge that isn't well defined is taken as the undoped cell's, aligned by the potential at the cores, or, in a cell with no free carriers or partly filled band, as its lowest empty level, if that is higher.", "known_error": "For 11 isovalent dopants in tetrahedral hosts and In₂O₃, HSE06's change of gap, with the lattice free, always had the measured sign, and a median error of 0.02 eV, or 18% (15 to 34% in the meta-GGAs). It missed our check on the differences between one host's dopants. In our tests on F in ZnO and Al in Si, a cutoff of 620 eV with finer grids moved the meta-GGAs' change of gap, Fermi level and mass by at most 1%. For Al in 54 atoms of Si, a finer k-mesh moved HSE06's by 3%, 1% and under 1%. The array's shape matters. For 147 dopants in two shapes of cell, scaled to one concentration, r²SCAN's change of gap differed by a median of 0.012 eV (28% of it), and for one in ten by over 0.04 eV, or more than its own size.", "HSE06, a screened hybrid": {"k_mesh": "2×2×2, shifted off Γ", "spin": "It was run without spin.", "outcome": "It gives no free carriers.", "undoped_gap_eV": 0.908, "gap_change_eV": 0.048, "conduction_edge": {"shift_eV": -0.079, "weight_kept_percent": 56, "on_the_dopant_percent": 34.0, "split_between": [{"shift_eV": -0.079, "weight_percent": 56}, {"shift_eV": 0.295, "weight_percent": 31}]}, "valence_edge": {"shift_eV": -0.128, "weight_kept_percent": 90, "on_the_dopant_percent": 11.0}, "gap_between_the_cell's_filled_and_empty_bands_at_the_k_points_run_eV": 0.93, "next_valleys": [{"band": "conduction", "at": "0.33 of the way from Γ to Z", "from_the_edge_when_undoped_eV": 0.179, "change_eV": -0.035}], "conduction_band_at_the_level_that_one_electron_for_each_dopant_would_reach": {"slope_over_the_undoped_band's": 0.78, "at_each_pair_of_k_points": [0.78, 0.77], "with_only_the_seven_nearest_put_down_to_the_array": 0.78, "with_the_array's_own_slowing": 0.6, "weight_kept_percent": 55, "on_the_dopant_percent": 44.0, "mostly_in_its_shell": "d", "on_the_replaced_atom_when_undoped_percent": 1.7}, "scattering_potential_for_electrons_eV_ang3": 92.0, "dopant's_own_levels": [{"shell": "d", "lies": "in the valence band", "mean_eV": -1.02, "filled_percent": 100, "on_the_dopant_percent": 28}, {"shell": "d", "lies": "in the conduction band", "mean_eV": 1.74, "filled_percent": 0, "on_the_dopant_percent": 49}], "energies_looked_at_eV": [2.6]}, "r²SCAN, a meta-GGA": {"k_mesh": "6×6×6, shifted off Γ", "spin": "It was run without spin.", "outcome": "It gives no free carriers.", "undoped_gap_eV": 0.553, "conduction_edge": {"note": "It isn't well defined, since the dopant spreads its weight over levels that lie well apart.", "split_between": [{"shift_eV": -0.153, "weight_percent": 44}, {"shift_eV": 0.285, "weight_percent": 42}]}, "valence_edge": {"shift_eV": -0.129, "weight_kept_percent": 87, "on_the_dopant_percent": 13.0}, "gap_between_the_cell's_filled_and_empty_bands_at_the_k_points_run_eV": 0.502, "next_valleys": [{"band": "conduction", "at": "0.33 of the way from Γ to Z", "from_the_edge_when_undoped_eV": 0.189, "change_eV": null}], "dopant's_own_levels": [{"shell": "d", "lies": "in the valence band", "mean_eV": -0.71, "range_eV": [-1.0, -0.23], "filled_percent": 100, "on_the_dopant_percent": 28}, {"shell": "d", "lies": "in the conduction band", "mean_eV": 1.24, "range_eV": [0.58, 2.5], "filled_percent": 0, "on_the_dopant_percent": 54}], "energies_looked_at_eV": [2.3]}, "TASK, a meta-GGA made for band gaps": {"k_mesh": "6×6×6, shifted off Γ", "spin": "It was run without spin.", "outcome": "It gives no free carriers.", "undoped_gap_eV": 0.757, "conduction_edge": {"note": "It isn't well defined, since the dopant spreads its weight over levels that lie well apart.", "split_between": [{"shift_eV": -0.142, "weight_percent": 47}, {"shift_eV": 0.321, "weight_percent": 39}]}, "valence_edge": {"shift_eV": -0.134, "weight_kept_percent": 89, "on_the_dopant_percent": 13.0}, "gap_between_the_cell's_filled_and_empty_bands_at_the_k_points_run_eV": 0.722, "next_valleys": [{"band": "conduction", "at": "0.33 of the way from Γ to Z", "from_the_edge_when_undoped_eV": 0.254, "change_eV": null}], "dopant's_own_levels": [{"shell": "d", "lies": "in the conduction band", "mean_eV": 1.51, "range_eV": [0.8, 2.64], "filled_percent": 0, "on_the_dopant_percent": 55}], "energies_looked_at_eV": [2.7]}, "LAK, a meta-GGA made for gaps and bonding": {"k_mesh": "6×6×6, shifted off Γ", "spin": "It was run without spin.", "outcome": "It gives no free carriers.", "undoped_gap_eV": 0.929, "conduction_edge": {"note": "It isn't well defined, since the dopant spreads its weight over levels that lie well apart.", "split_between": [{"shift_eV": -0.202, "weight_percent": 39}, {"shift_eV": 0.254, "weight_percent": 47}]}, "valence_edge": {"shift_eV": -0.116, "weight_kept_percent": 89, "on_the_dopant_percent": 13.0}, "gap_between_the_cell's_filled_and_empty_bands_at_the_k_points_run_eV": 0.822, "next_valleys": [{"band": "conduction", "at": "0.33 of the way from Γ to Z", "from_the_edge_when_undoped_eV": 0.156, "change_eV": null}], "dopant's_own_levels": [{"shell": "d", "lies": "in the valence band", "mean_eV": -0.73, "range_eV": [-0.98, -0.24], "filled_percent": 100, "on_the_dopant_percent": 28}, {"shell": "d", "lies": "in the conduction band", "mean_eV": 1.47, "range_eV": [0.89, 2.63], "filled_percent": 0, "on_the_dopant_percent": 57}], "energies_looked_at_eV": [2.6]}}, "repeat_in_a_second_code": {"method": "This case was drawn to be run in PBEsol in both VASP and Quantum ESPRESSO 7.5 (PseudoDojo's norm-conserving potentials, at 90 Ry), on the same structure and k-points. That tests the programs and potentials, and not the functional or our unfolding, since both take VASP's weights. Nor are these strains predictions, as the atoms aren't at rest in PBEsol.", "linear_strain_over_the_dopants'_density_ang3": {"VASP": 2.05, "Quantum ESPRESSO": 2.13, "difference_percent": 4}}, "run_times": ["PBEsol bands of the doped cell in Quantum ESPRESSO (64 atoms): 1,204 s on 32 vCPUs (Intel Xeon).", "PBEsol bands of the undoped cell in Quantum ESPRESSO (64 atoms): 1,480 s on 32 vCPUs (AMD EPYC)."]}